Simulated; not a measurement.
{"series": "The ions of HfO(OH)ₙ, in the gas", "what_changes": "the number of OH ligands, n", "about": "These values are gathered from the members' own records, and the series may have further members that aren't given here. A pair of members is compared in the methods that have both. The methods disagree on it if two put it in opposite orders, each by more than any stated margin, and it's otherwise too close to tell if one is within that margin. Signs are counted likewise. A percentage is null where the mean size is within the margin. Agreement between methods doesn't show that they're right.", "quantities": [{"quantity": "the vertical ionisation energy, in eV", "methods_and_checks": ["Single points in PySCF, in a triple-zeta basis with diffuse functions (quadruple zeta for CCSD(T)), on ωB97X-D3(BJ) structures, with a shared spin–orbit shift and, unless the value is vertical, zero-point energy. A member may never have been made. The check that follows covers only the members that are marked as within it. On 24 measured vertical ionisation energies of transition metals' compounds (d⁰ and d¹⁰ halides and oxides, metallocenes and two carbonyls), ωB97M-V is off by a mean of 0.22 eV (2.3%), which passes the limit of 5% that was set beforehand, as do its trends."], "members": [{"member": "HfO", "ωB97M-V": 8.03, "PBE0-D3(BJ)": 7.78, "r²SCAN-D4": 7.63, "B2GP-PLYP-D3(BJ)": 7.77, "CCSD(T)": 7.86}, {"member": "HfO(OH)", "ωB97M-V": 7.36, "PBE0-D3(BJ)": 7.45, "r²SCAN-D4": 7.44, "B2GP-PLYP-D3(BJ)": 7.33, "CCSD(T)": 7.29}, {"member": "HfO(OH)2", "ωB97M-V": 10.17, "PBE0-D3(BJ)": 10.09, "r²SCAN-D4": 10.07, "B2GP-PLYP-D3(BJ)": 10.38, "CCSD(T)": 10.41}], "agreement": {"margin": 0.05, "all methods": {"on_each_member's_sign": {"agree": 3, "disagree": 0}, "on_each_pair's_order": {"agree": 3, "disagree": 0}}, "PBE0-D3(BJ) against ωB97M-V": {"on_each_member's_sign": {"agree": 3, "disagree": 0}, "on_each_pair's_order": {"agree": 3, "disagree": 0}, "mean_difference": -0.08, "mean_absolute_difference_as_percent_of_the_mean_size": 1.6, "mean_absolute_difference_in_changes_between_members_as_percent_of_their_mean_size": 12.1}, "r²SCAN-D4 against ωB97M-V": {"on_each_member's_sign": {"agree": 3, "disagree": 0}, "on_each_pair's_order": {"agree": 3, "disagree": 0}, "mean_difference": -0.14, "mean_absolute_difference_as_percent_of_the_mean_size": 2.3, "mean_absolute_difference_in_changes_between_members_as_percent_of_their_mean_size": 17.1}, "B2GP-PLYP-D3(BJ) against ωB97M-V": {"on_each_member's_sign": {"agree": 3, "disagree": 0}, "on_each_pair's_order": {"agree": 3, "disagree": 0}, "mean_difference": -0.0267, "mean_absolute_difference_as_percent_of_the_mean_size": 2.0, "mean_absolute_difference_in_changes_between_members_as_percent_of_their_mean_size": 16.7}, "CCSD(T) against ωB97M-V": {"on_each_member's_sign": {"agree": 3, "disagree": 0}, "on_each_pair's_order": {"agree": 3, "disagree": 0}, "mean_difference": 0.0, "mean_absolute_difference_as_percent_of_the_mean_size": 1.9, "mean_absolute_difference_in_changes_between_members_as_percent_of_their_mean_size": 14.6}}}, {"quantity": "the adiabatic ionisation energy, in eV", "methods_and_checks": ["Single points in PySCF, in a triple-zeta basis with diffuse functions (quadruple zeta for CCSD(T)), on ωB97X-D3(BJ) structures, with a shared spin–orbit shift and, unless the value is vertical, zero-point energy. A member may never have been made. Each ion has the lowest form that any start reached. Other isomers weren't searched for, and may lie lower. The check that follows covers only the members that are marked as within it. On 23 measured adiabatic ionisation energies of transition metals' compounds (small oxides, carbonyls, Cp compounds and three monofluorides), ωB97M-V is off by a mean of 0.22 eV (2.9%), which passes the limit of 5% that was set beforehand, as do its trends."], "members": [{"member": "HfO", "note": "It's within the check.", "ωB97M-V": 7.98, "PBE0-D3(BJ)": 7.73, "r²SCAN-D4": 7.59, "B2GP-PLYP-D3(BJ)": 7.77, "CCSD(T)": 7.86}, {"member": "HfO(OH)", "ωB97M-V": 7.22, "PBE0-D3(BJ)": 7.31, "r²SCAN-D4": 7.31, "B2GP-PLYP-D3(BJ)": 7.26, "CCSD(T)": 7.23}, {"member": "HfO(OH)2", "ωB97M-V": 9.09, "PBE0-D3(BJ)": 9.01, "r²SCAN-D4": 9.03, "B2GP-PLYP-D3(BJ)": 9.27, "CCSD(T)": 9.27}], "agreement": {"margin": 0.05, "all methods": {"on_each_member's_sign": {"agree": 3, "disagree": 0}, "on_each_pair's_order": {"agree": 3, "disagree": 0}}, "PBE0-D3(BJ) against ωB97M-V": {"on_each_member's_sign": {"agree": 3, "disagree": 0}, "on_each_pair's_order": {"agree": 3, "disagree": 0}, "mean_difference": -0.08, "mean_absolute_difference_as_percent_of_the_mean_size": 1.7, "mean_absolute_difference_in_changes_between_members_as_percent_of_their_mean_size": 18.2}, "r²SCAN-D4 against ωB97M-V": {"on_each_member's_sign": {"agree": 3, "disagree": 0}, "on_each_pair's_order": {"agree": 3, "disagree": 0}, "mean_difference": -0.12, "mean_absolute_difference_as_percent_of_the_mean_size": 2.2, "mean_absolute_difference_in_changes_between_members_as_percent_of_their_mean_size": 25.7}, "B2GP-PLYP-D3(BJ) against ωB97M-V": {"on_each_member's_sign": {"agree": 3, "disagree": 0}, "on_each_pair's_order": {"agree": 3, "disagree": 0}, "mean_difference": 0.00333, "mean_absolute_difference_as_percent_of_the_mean_size": 1.8, "mean_absolute_difference_in_changes_between_members_as_percent_of_their_mean_size": 20.9}, "CCSD(T) against ωB97M-V": {"on_each_member's_sign": {"agree": 3, "disagree": 0}, "on_each_pair's_order": {"agree": 3, "disagree": 0}, "mean_difference": 0.0233, "mean_absolute_difference_as_percent_of_the_mean_size": 1.3, "mean_absolute_difference_in_changes_between_members_as_percent_of_their_mean_size": 16.0}}}, {"quantity": "the adiabatic electron affinity, in eV", "methods_and_checks": ["Single points in PySCF, in a triple-zeta basis with diffuse functions (quadruple zeta for CCSD(T)), on ωB97X-D3(BJ) structures, with a shared spin–orbit shift and, unless the value is vertical, zero-point energy. A member may never have been made. Each ion has the lowest form that any start reached. Other isomers weren't searched for, and may lie lower. The check that follows covers only the members that are marked as within it. On 36 measured adiabatic electron affinities of transition metals' compounds (mostly oxides and carbonyls, with only two halides), ωB97M-V is off by a mean of 0.20 eV (9.8%), which passes the limit of 12% that was set beforehand, as do its trends."], "members": [{"member": "HfO", "note": "It's within the check. The spin–orbit shift, which is only rough for a transition metal's ions, is 0.19 eV for this value.", "ωB97M-V": 0.52, "PBE0-D3(BJ)": 0.7, "r²SCAN-D4": 0.99, "B2GP-PLYP-D3(BJ)": 0.46, "CCSD(T)": 0.58}, {"member": "HfO(OH)", "ωB97M-V": 1.6, "PBE0-D3(BJ)": 1.41, "r²SCAN-D4": 1.29, "B2GP-PLYP-D3(BJ)": 1.52, "CCSD(T)": 1.74}, {"member": "HfO(OH)2", "ωB97M-V": 1.27, "PBE0-D3(BJ)": 1.4, "r²SCAN-D4": 1.43, "B2GP-PLYP-D3(BJ)": 1.36, "CCSD(T)": 1.42}], "agreement": {"margin": 0.05, "all methods": {"on_each_member's_sign": {"agree": 3, "disagree": 0}, "on_each_pair's_order": {"agree": 2, "disagree": 1}}, "PBE0-D3(BJ) against ωB97M-V": {"on_each_member's_sign": {"agree": 3, "disagree": 0}, "on_each_pair's_order": {"agree": 2, "disagree": 0, "too_close_to_tell": 1}, "mean_difference": 0.04, "mean_absolute_difference_as_percent_of_the_mean_size": 14.7, "mean_absolute_difference_in_changes_between_members_as_percent_of_their_mean_size": 34.3}, "r²SCAN-D4 against ωB97M-V": {"on_each_member's_sign": {"agree": 3, "disagree": 0}, "on_each_pair's_order": {"agree": 2, "disagree": 1}, "mean_difference": 0.107, "mean_absolute_difference_as_percent_of_the_mean_size": 27.7, "mean_absolute_difference_in_changes_between_members_as_percent_of_their_mean_size": 72.2}, "B2GP-PLYP-D3(BJ) against ωB97M-V": {"on_each_member's_sign": {"agree": 3, "disagree": 0}, "on_each_pair's_order": {"agree": 3, "disagree": 0}, "mean_difference": -0.0167, "mean_absolute_difference_as_percent_of_the_mean_size": 6.8, "mean_absolute_difference_in_changes_between_members_as_percent_of_their_mean_size": 15.7}, "CCSD(T) against ωB97M-V": {"on_each_member's_sign": {"agree": 3, "disagree": 0}, "on_each_pair's_order": {"agree": 3, "disagree": 0}, "mean_difference": 0.117, "mean_absolute_difference_as_percent_of_the_mean_size": 10.3, "mean_absolute_difference_in_changes_between_members_as_percent_of_their_mean_size": 8.3}}}, {"quantity": "the peak of the total cross section for ionisation by electrons, in Å²", "methods_and_checks": ["The binary-encounter-Bethe (BEB) model, on PySCF's Hartree–Fock orbitals with its threshold moved to DFT's ionisation energy, or on G₀W₀'s levels from ωB97X-D3(BJ). Both have core potentials beyond Ne. On 1 measured peak cross section of a transition metal's compound, BEB on Hartree–Fock's levels is off by 0.30 Å² (2.0%), but that is too few to judge."], "members": [{"member": "HfO", "BEB on Hartree–Fock's levels": 6.5, "BEB on G₀W₀'s levels": 7.23}, {"member": "HfO(OH)", "BEB on Hartree–Fock's levels": 7.75, "BEB on G₀W₀'s levels": 8.96}, {"member": "HfO(OH)2", "BEB on Hartree–Fock's levels": 9.41, "BEB on G₀W₀'s levels": 10.7}], "agreement": {"BEB on G₀W₀'s levels against BEB on Hartree–Fock's levels": {"on_each_member's_sign": {"agree": 3, "disagree": 0}, "on_each_pair's_order": {"agree": 3, "disagree": 0}, "mean_difference": 1.08, "mean_absolute_difference_as_percent_of_the_mean_size": 13.7, "mean_absolute_difference_in_changes_between_members_as_percent_of_their_mean_size": 19.2}}}, {"quantity": "the mean static electronic polarisability, in Å³", "methods_and_checks": ["ωB97M-V without its VV10 term, in PySCF, with all electrons in x2c-TZVPPall and diffuse functions. The polarisability is the electronic part alone, from the dipole in small static fields. The check that follows covers only the members that are marked as within it. On 16 measured polarisabilities (of hydrides, halides, three metallocenes and OsO4), ωB97M-V is off by a mean of 0.31 Å³ (3.6%), which passes the limit of 6% that was set beforehand, as do its trends."], "members": [{"member": "HfO", "ωB97M-V": 12.0}, {"member": "HfO(OH)", "ωB97M-V": 11.5}, {"member": "HfO(OH)2", "ωB97M-V": 7.09}]}]}